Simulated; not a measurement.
{"formula": "Si19Te8", "space_group": "R3c", "property": "band gap under pressure", "method": {"name": "r²SCAN, from cells of slightly less and more volume with the shape and atoms relaxed, at 0 K", "program": "dft", "known_error": "In our tests of r²SCAN on nine mostly stiff crystals without moments, the gap's dE/d ln V was on average 1.0 eV from the measured one and its dE/dP 7 meV per GPa, though a soft crystal's error per GPa can be many times that."}, "notes": ["The slopes leave out spin–orbit coupling, which can change them."], "caution": "Some of these results are doubtful; see the notes after them.", "values": {"gap_slope_with_pressure_meV_per_GPa": null, "gap_slope_with_log_volume_eV": null, "least_direct_gap_slope_with_log_volume_eV": null, "hydrostatic_bulk_modulus_GPa": 73.6}, "structure": {"cell": {"a": 14.855, "c": 18.418}, "sites": [["Si", "6a", 0, 0, 0], ["Si", "18b", 0.0089, 0.2475, 0.3937], ["Si", "18b", 0.0583, 0.4876, 0.7486], ["Si", "18b", 0.0887, 0.1819, 0.4748], ["Si", "18b", 0.1063, 0.5477, 0.366], ["Si", "18b", 0.1531, 0.4189, 0.3789], ["Si", "18b", 0.1765, 0.4875, 0.947], ["Te", "6a", 0, 0, 0.1409], ["Te", "6a", 0, 0, 0.3292], ["Te", "18b", 0.0868, 0.4113, 0.5638], ["Te", "18b", 0.2028, 0.4182, 0.7474]], "relaxed_in": "r²SCAN", "starting_structure": "a calculated one from the Alexandria database"}, "ground_state": {"method": "r²SCAN", "program": "dft", "energy_above_hull_meV_per_atom": 109, "band_gap_eV": 1.12, "band_gap_with_spin_orbit_eV": 1.03, "magnetic_order": "none"}, "notes_on_the_results": {"notes": ["With 2% less and more volume (steps of 0.02 in ln V), and the shape and atoms relaxed, the pressure changes by +1.54 and −1.40 GPa, which is a bulk modulus of 73.6 GPa. Each 1% of volume changes a by 0.31% and c by 0.37%.", "The r²SCAN gap changes by +8 meV when squeezed and by −18 meV when stretched. Those make no single slope. The squeezed side alone gives a dE/d ln V of −0.39 eV and the stretched side −0.91, and neither counts as a result.", "The least direct gap changes by +7 meV when squeezed and by −18 meV when stretched. Those make no single slope. The squeezed side alone gives a dE/d ln V of −0.35 eV and the stretched side −0.89, and neither counts as a result.", "Its elastic constants didn't settle whether the structure is mechanically stable, and these results are for it with its symmetry kept.", "The remaining notes are on the crystal's structure and ground state.", "Without spin–orbit coupling, a narrow gap in r²SCAN of a compound of Sb, Te, Hg or Tl can be too wide as well as too narrow."]}, "run_times": {"this_property": ["r²SCAN relaxation in a fixed cell, 5 runs (54 atoms, 32 k-points): from 38 s (4 steps) to 88 s (6 steps) on 16 vCPUs, summing to 4.6 min.", "r²SCAN single point with band energies, 3 runs (54 atoms, 3×3×3 k-mesh, bands at 23 k-points): 35 to 39 s each on 16 vCPUs (AMD EPYC), summing to 1.8 min.", "Together these used 1.7 vCPU-hours."]}}